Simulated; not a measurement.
{"formula": "Cu2GaAlO4", "space_group": "P-3m1", "property": "point defect", "of": {"defect": "Al vacancy"}, "method": {"name": "HSE06 supercell at one k-point, with the atoms held where r²SCAN left them after a search in PBEsol, and corrected for its size", "program": "VASP 6.6.1, with our DFT code for the band gap and the permittivities, and pydefect 0.10.1 for the correction"}, "notes": ["Charges from +1 to −3 were calculated, in a supercell of 96 atoms whose images lie 10.1 Å apart. There, at one mean-value k-point, away from Γ, VASP relaxed 23 defect structures with PBEsol, and then, with r²SCAN, the best at each charge that the defect held. A relaxation stops, often at its first step in the second functional, once it is predicted to gain under 4 meV more in the first or 8 meV in the second, and that gain is counted. One that runs out of steps may have up to 50 meV left. The size correction (after Kumagai and Oba) uses a static permittivity of 6.8 to 10.7 by axis.", "At a charge of −1 or above, the vacancy's holes can bond the anions around it in many ways. So further starting structures brought those anions together, or moved one towards the empty site. The most promising new structures, if any, were also relaxed in r²SCAN, and count where it finds them clearly lower. A still lower one isn't ruled out.", "The remaining notes are on the crystal's structure and ground state.", "r²SCAN binds monovalent Cu in oxides too weakly against divalent Cu and the metal, by about 0.1 eV for each Cu atom in our test against measurement. So it makes Cu₂O unstable against CuO and Cu, though the real one is stable.", "r²SCAN puts Cu's and Ag's filled d levels too high, so such a compound's gap is typically 0.8 to 1.5 eV too narrow, and can close."], "caution": "Some of these results are doubtful; see the notes after them.", "structure": {"cell": {"a": 2.905, "c": 11.375}, "sites": [["Cu", "2d", "1/3", "2/3", 0.2534], ["Ga", "1a", 0, 0, 0], ["Al", "1b", 0, 0, 0.5], ["O", "2d", "1/3", "2/3", 0.0905], ["O", "2d", "1/3", "2/3", 0.4167]], "relaxed_in": "r²SCAN", "starting_structure": "a calculated one from the Open Quantum Materials Database"}, "values": {"host_band_gap_eV": 2.89, "stable_charges": null, "transition_levels": [{"charges": "0/-1", "above_valence_band_eV": null, "below_conduction_band_eV": null}, {"charges": "-1/-3", "above_valence_band_eV": null, "below_conduction_band_eV": null}]}, "ground_state": {"method": "r²SCAN", "program": "our DFT code", "energy_above_hull_meV_per_atom": 10, "magnetic_order": "none"}, "notes_on_the_results": {"notes": ["VASP then ran HSE06 on three of the defect's structures and on the perfect cell, with the atoms held. Those are the states that were stable in r²SCAN or might become so, and the hybrid hasn't tested any other charge. The valence-band top is the perfect cell's highest level, moved by r²SCAN's step from its k-point to the true top, and the gap of 2.9 eV is HSE06's by our DFT code.", "As the Fermi level rises through the gap, the defect's charge seems to go from 0 to −1, then −3. (0/−1) isn't settled: at a charge of 0, its hole might trap itself in so polar a crystal, and no distortion that would trap it was calculated. (−1/−3) isn't settled: at a charge of −2, the search for a trapped hole found only one that has at most a quarter of its orbital on any one atom, and whose depth this method can't give. Such a carrier can still be a small polaron that one atom shares with its neighbours. By r²SCAN or r²SCAN+rVV10, with the self-interaction taken out, most that we examined had over two thirds of their orbital on seven atoms. Whatever that state's energy, the charges −1 and −3 cross 1.81 eV above the valence-band top and 1.07 eV below the conduction-band bottom. The charge of −1 may not be stable at all, since the state at a charge of −2 may lie lower. It isn't known whether the defect can turn positive.", "Counting from the valence-band top, the study from r²SCAN's energies, in the same gap, has (0/−1) not settled; (−1/−3) unsettled at 2.09 eV. Not all of that study's levels are settled.", "At a charge of −3, its 6 nearest O (at first 1.93 Å away) move about 0.25 Å outwards. At a charge of −1, one Cu atom nearby moves 3.2 Å, into the empty site, and then has 6 O at 1.91 to 2.10 Å.", "In HSE06 some of the charge is in a band at a charge of +1, so that state is left out.", "At a charge of −1, HSE06 leaves a force of 1.1 eV/Å, net of any in the perfect cell, on an atom, so that state might gain up to some tenths of an eV by relaxing.", "These further numbers aren't settled. A state at a charge of +1 isn't counted, since some of the charge is in a band. If it is counted, then by HSE06's own states, at +1, −1 and −3, (+1/−1) lies 0.08 eV above the valence-band top. The energy of a hole in a wide orbital depends on the cell. At its one k-point, the perfect crystal's highest filled level lies 0.01 eV below the valence-band top, and the hole gains up to 0.13 eV by exchange with itself.", "At a charge of −1 it has in effect become Cu on Al's site beside a vacancy of Cu. No barrier to that change was calculated, so a plain vacancy may persist, with other levels. Only the nearest neighbours are listed, so longer bonds may be left out.", "HSE06 often makes so wide a gap too narrow, by a few tenths of an eV or, in the widest, by over 2 eV, so levels may lie further from one edge or both than is given, and one just inside the true gap may be missed."], "on_the_method": {"known_error": "This sort of defect wasn't checked systematically, but donors' levels deeper than 0.1 eV were 0.3 eV from measured ones on average, and anion vacancies' 0.5 eV."}}, "run_times": {"this_property": ["Our DFT code, r²SCAN single point (8 atoms, 128 k-points): 5 s on 4 vCPUs (AMD EPYC).", "Our DFT code, HSE06 single point with band energies (8 atoms, 128 k-points, bands at 3 k-points): 24 s on 16 vCPUs (AMD EPYC).", "Our DFT code, r²SCAN single point with band energies (8 atoms, 300 k-points, bands at 4 k-points): 7 s on 4 vCPUs (AMD EPYC).", "Our DFT code, r²SCAN DFPT Γ-point phonons, permittivity and Born charges with their ground state (8 atoms, 225 k-points, further k-points of its own for the field's response): 20 s on 16 vCPUs (AMD EPYC).", "pydefect, finite-size charge corrections, 34 runs: 2 to 6 s each on 4 vCPUs, summing to 98 s.", "Its runs, timed or not, include those on the perfect crystal, and the semilocal search for the defect's structures."]}}